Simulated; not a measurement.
{"subject": "Diffusion of one Mo adatom on Cu(111) with Zr in a quarter of its top layer", "series": ["Adatoms on Cu(111) with Zr in a quarter of its top layer, in which the adatom changes", "Mo adatoms on Cu(111), with a solute in a quarter of its top layer, in which the solute changes"], "substrate": "The cell has Cu₆₀Zr₄ and one adatom, in 10.07 × 10.07 Å at 60°, and is 21.7 Å high. It was cut from the fcc crystal (a = 3.561 Å in r²SCAN+rVV10), with close-packed rows along x, and its lowest 32 atoms are held. The added element's arrangement is a chosen model, p(2×2), and wasn't compared with others, such as mixed, clustered or misfitted ones. The clean slab was relaxed in each semilocal method, also from one random shake, which found nothing lower by over 0.02 eV. No other reconstruction was tried, whatever the real face does.", "method": {"r²SCAN+rVV10": "Plane-wave PAW in the DFT code, with a cutoff of 450 eV (the middle of a smooth one), 3 × 3 k-points centred on Γ, Gaussian smearing of 0.15 eV extrapolated to zero, and a dipole correction. Spin is collinear, with a free moment. Each site and saddle is converged to 0.03 eV/Å on DFT's own forces, and each saddle's DFT curvature along its path is negative or nearly zero, unless a doubt says otherwise. Forces had an SCF tolerance of 1e-6 eV an atom, which is looser than the default. Each energy had the default, and the program's search for lower electronic states.", "PBEsol": "Converged in the same way at its own lattice constant (+0.1%), with a cutoff of 420 eV. Its points began at r²SCAN+rVV10's, and it had no search of its own for other sites or paths.", "RPBE": "Converged in the same way at its own lattice constant (+3.2%), with a cutoff of 420 eV. Its points began at r²SCAN+rVV10's, and it had no search of its own for other sites or paths.", "search": "The learned potential PET-MAD-S v1.6.0, corrected to this case's 26 r²SCAN+rVV10 points, proposed the structures. From 10 unlike places it found 3 sites and traced 4 paths between sites, and 6 exchanges with one surface atom, of which DFT followed the lowest if it came within about 0.6 eV of the hops. Every energy here is DFT's, but which sites a saddle joins, and the stability of each point in other directions, rest on that corrected potential. An exchange that DFT didn't follow can still end far below the adatom's lowest site.", "left_out": "The energies have no zero-point or thermal part, and no spin–orbit coupling. The cell is neutral, and the surface has no defects but those named."}, "known_errors": ["No measurement on a strained, capped, alloyed or partly covered metal was compared. Against 87 measured barriers on flat faces, mostly of metals, r²SCAN+rVV10's median error is 26% (0.08 eV), more often too high than too low, which misses our mark of 20%. Between cases that share an adatom or a substrate and differ by over 0.1 eV, it has the right order in 169 of 186 pairs, with a mean error of 47% of the mean difference. The measurements have errors too, and those of different laboratories sometimes differ severalfold. On the 67 that all three have, the median errors are 25% in r²SCAN+rVV10, 26% in PBEsol and 19% in RPBE.", "Against 26 measured adsorption energies of metal atoms, nearly all on metals, r²SCAN+rVV10's median error is 26% (0.53 eV; always guessing the measured median gives 15%), and it binds too strongly in 21. That misses our mark of 10%.", "A harder search from other starts, begun on another potential, was made for 24 random cases of this sort. It changed none of 31 barriers by over 0.03 eV, and 2 more had a value in only one of the searches. Rearranged structures are only met by chance, and it met one over 0.1 eV below the usual search's lowest in 1 of those cases. In one its lowest site was 1.6 eV (20%) higher.", "In 15 random cases on flat metals, two more layers with a finer k-mesh and more vacuum changed barriers by a mean of 0.01 eV (2% of their mean size) and at most 0.03 eV, and adsorption energies by a mean of 0.04 eV (1% or less of their mean size) and at most 0.14 eV. In 1 case the larger cell gave no barrier. In one more the two cells' lowest sites were unlike structures, 2.8 eV apart.", "In 11 random cases on flat metals, a wider cell changed barriers by a mean of 0.01 eV (3% of their mean size) and at most 0.07 eV, and adsorption energies by a mean of 0.04 eV (1% of their mean size) and at most 0.11 eV. In one more the two cells' lowest sites were unlike structures, 1.1 eV apart."], "meanings": "An adsorption energy is from the clean slab and the free atom, and is negative where the atom binds. A barrier for hopping is the highest saddle on the lowest route that was found from the adatom's lowest site to a copy of it, less that site's energy. A structure counts as rearranged, and not as a site, if an atom of the slab has left its place, or if the adatom lies over 2 Å below where it would touch the slab from above (by covalent radii).", "energies_eV": {"barrier for hopping, in the easiest direction": {"r²SCAN+rVV10": 0.087, "PBEsol": 0.063, "RPBE": 0.048}, "adsorption energy": {"r²SCAN+rVV10": -2.904, "PBEsol": -3.893, "RPBE": -2.72}}, "agreement_between_methods": ["The barrier for hopping spans 0.039 eV among these 3 methods, or 59% of their mean size.", "The adsorption energy spans 1.173 eV among these 3 methods, or 37% of their mean size.", "They agree on the sign of each energy that more than one of them gives."], "rates_per_second": {"about": "At 25, 100, 250 and 400 °C, for crossing one copy of that saddle from the site that its barrier counts from, by transition-state theory with no tunnelling or recrossing. Every method takes r²SCAN+rVV10's prefactors, which treat the adatom alone, on a held slab, as a quantum harmonic oscillator. The prefactors haven't been checked against measurements, and an error of 0.1 eV in a barrier changes a rate 49-fold at 25 °C and 5.6-fold at 400 °C.", "hopping, in the easiest direction": {"prefactor": "1.7e12, 1.7e12, 1.7e12, 1.7e12 (from vibrations of 1.4, 3.1 and 5.8 THz at the site, and 3.3 and 4.4 THz across the saddle)", "note": "The barrier is under 3 kT from 25 °C in PBEsol and RPBE, and from 100 °C in r²SCAN+rVV10. The motion is then no longer by separate hops, and the rate is only a scale.", "r²SCAN+rVV10": "5.8e10, 1.1e11, 2.5e11, 3.8e11", "PBEsol": "1.5e11, 2.4e11, 4.2e11, 5.7e11", "RPBE": "2.7e11, 3.9e11, 5.9e11, 7.4e11", "fastest_over_slowest": "4.6, 3.4, 2.4, 2"}}, "routes_in_r²SCAN+rVV10": {"barrier for hopping, in the easiest direction": "Routes of this height span the whole plane. On the corrected potential one of them has 4 moves, of 1.3, 1.2, 1.3 and 1.3 Å, and advances by (5.1, 0.0) Å."}, "sites_and_saddles_in_r²SCAN+rVV10": {"lowest site": {"place": "the site atop an atom", "nearest_neighbours_A": "1 Cu at 2.32, 1 Zr at 2.38, 1 Zr at 2.68", "height_over_the_clean_slab's_outermost_atom_A": 1.33, "most_displaced_atom_of_the_slab": "Zr, by 0.65 Å", "adatom's_Bader_charge_e": -0.35, "adatom's_Hirshfeld_moment_muB": 0.08, "cell's_moment_muB": 0.17, "change_in_the_work_function_eV": 0.02, "atoms_around_the_adatom_A": "Mo 0.00 0.00 0.00; Cu -0.01 -0.07 -2.32; Zr 1.15 1.97 -0.69; Zr -1.24 -2.17 -0.98; Cu -1.25 2.06 -1.83; Cu 2.43 -0.08 -1.81; Cu -2.53 -0.09 -1.86; Cu 1.21 -2.23 -1.85"}, "saddle of the hop": {"energy_over_the_lowest_site_eV": 0.087, "nearest_neighbours_A": "1 Zr at 2.31", "height_over_the_clean_slab's_outermost_atom_A": 1.33, "most_displaced_atom_of_the_slab": "Zr, by 0.75 Å", "adatom's_Bader_charge_e": -0.34, "adatom's_Hirshfeld_moment_muB": 0.91, "cell's_moment_muB": 1.11, "change_in_the_work_function_eV": 0.06, "adatom's_rough_share_of_the_motion_along_the_path": 0.68, "atoms_around_the_adatom_A": "Mo 0.00 0.00 0.00; Zr 1.79 1.33 -0.62; Cu 0.84 -0.80 -2.12; Cu -0.55 1.51 -1.98; Cu -1.81 -0.73 -1.93; Zr -0.54 -2.86 -1.13; Zr -3.09 1.45 -1.29; Cu 3.24 -0.70 -1.91; Cu 1.97 -2.95 -1.95; Cu 0.72 0.74 -3.97; Cu 0.75 3.59 -1.92"}, "other site 1": {"energy_over_the_lowest_site_eV": 0.056, "nearest_neighbours_A": "1 Zr at 2.31", "height_over_the_clean_slab's_outermost_atom_A": 1.38, "most_displaced_atom_of_the_slab": "Zr, by 0.79 Å", "adatom's_Bader_charge_e": -0.36, "adatom's_Hirshfeld_moment_muB": 1.06, "cell's_moment_muB": 1.4, "change_in_the_work_function_eV": 0.04, "atoms_around_the_adatom_A": "Mo 0.00 0.00 0.00; Zr -0.01 2.23 -0.63; Cu 1.31 0.33 -2.09; Cu -1.33 0.33 -2.08; Cu -0.01 -1.87 -2.01; Zr 2.47 -1.88 -1.23; Zr -2.50 -1.88 -1.24; Cu 2.45 2.49 -1.98; Cu -2.47 2.49 -1.98; Cu -0.01 -0.45 -4.04"}}, "clean_surface": {"work_function_eV": {"r²SCAN+rVV10": 3.4, "PBEsol": 3.5, "RPBE": 3.42}, "top_layer's_d_band_centre_from_the_Fermi_level_eV": {"r²SCAN+rVV10": {"Cu": -3.36, "Zr": 0.28}}}, "free_atom": {"moment_muB": {"r²SCAN+rVV10": 6.0, "PBEsol": 6.0, "RPBE": 6.0}}, "run_times": ["r²SCAN+rVV10 relaxation of a bulk metal in the DFT code (1 atoms): 8 s on 8 vCPUs (AMD EPYC).", "r²SCAN+rVV10 relaxation of a clean slab (64 atoms): 324 s on 16 vCPUs (AMD EPYC).", "search for sites and paths on the learned potential PET-MAD-S v1.6.0 (65 atoms): 594 s on 8 vCPUs (AMD EPYC).", "r²SCAN+rVV10 single points that steer the search in the DFT code, 7 runs (65 atoms): 356 to 1,261 s each on 16 vCPUs (AMD EPYC, AMD EPYC 9755, Intel Xeon, Intel Xeon 6975P-C).", "search for sites and paths on the learned potential PET-MAD-S v1.6.0, corrected to the DFT points so far, 4 runs (65 atoms): 147 to 647 s each on 8 vCPUs (AMD EPYC, Intel Xeon).", "r²SCAN+rVV10 points that settle a minimum, and its search for lower states, in the DFT code, 3 runs (65 atoms): 760 to 1,131 s each on 16 vCPUs (AMD EPYC 9755, Intel Xeon).", "r²SCAN+rVV10 points that settle a saddle, and its search for lower states, in the DFT code, 2 runs (65 atoms): 702 to 1,462 s each on 16 vCPUs (AMD EPYC).", "r²SCAN+rVV10 single point of a clean slab, with the search for lower states, in the DFT code (64 atoms): 761 s on 16 vCPUs (AMD EPYC).", "r²SCAN+rVV10 states of a free atom in the DFT code (1 atoms): 25 s on 8 vCPUs (AMD EPYC).", "r²SCAN+rVV10 single points for the adatom's vibrations in the DFT code, 2 runs (65 atoms): 710 to 2,087 s each on 16 vCPUs (AMD EPYC, Intel Xeon).", "PBEsol relaxation of a bulk metal in the DFT code (1 atoms): 7 s on 8 vCPUs (AMD EPYC).", "PBEsol relaxation of a clean slab, 2 runs (64 atoms): 36 to 222 s each on 16 vCPUs (Intel Xeon).", "PBEsol single point of a clean slab, with the search for lower states, in the DFT code (64 atoms): 152 s on 16 vCPUs (AMD EPYC).", "PBEsol states of a free atom in the DFT code (1 atoms): 10 s on 8 vCPUs (AMD EPYC).", "PBEsol points that settle a minimum, and its search for lower states, in the DFT code, 3 runs (65 atoms): 620 to 788 s each on 16 vCPUs (AMD EPYC, AMD EPYC 9755, Intel Xeon).", "PBEsol points that settle a saddle, and its search for lower states, in the DFT code, 2 runs (65 atoms): 567 to 783 s each on 16 vCPUs (Intel Xeon, Intel Xeon 6975P-C).", "RPBE relaxation of a bulk metal in the DFT code (1 atoms): 6 s on 8 vCPUs (AMD EPYC).", "RPBE relaxation of a clean slab, 2 runs (64 atoms): 30 to 284 s each on 16 vCPUs (AMD EPYC, Intel Xeon).", "RPBE single point of a clean slab, with the search for lower states, in the DFT code (64 atoms): 217 s on 16 vCPUs (AMD EPYC).", "RPBE states of a free atom in the DFT code (1 atoms): 9 s on 8 vCPUs (AMD EPYC).", "RPBE points that settle a minimum, and its search for lower states, in the DFT code, 3 runs (65 atoms): 785 to 1,150 s each on 16 vCPUs (AMD EPYC, AMD EPYC 9755, Intel Xeon).", "RPBE points that settle a saddle, and its search for lower states, in the DFT code, 2 runs (65 atoms): 1,020 to 1,047 s each on 16 vCPUs (AMD EPYC, Intel Xeon 6975P-C)."]}